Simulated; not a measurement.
{"series": "A molecule breaks one of a surface atom's bonds (the etchant: H₂O; the proton's relay: H₂O; the surface: Si₀.₅Ge₀.₅(100)-(2×1), with one H on each dimer atom; the site: 2; the atom's end groups: (OH)₂; the atom's bonds to the solid: 2; the earlier steps: 1 × H₂O; the kind of bond: one to the solid)", "what_changes": "the bond", "about": "These values are gathered from the members' own records, and the series may have further members that aren't given here. A pair of members is compared in the methods that have both. The methods disagree on it if two put it in opposite orders, each by more than any stated margin, and it's otherwise too close to tell if one is within that margin. Signs are counted likewise. A percentage is null where the mean size is within the margin. Agreement between methods doesn't show that they're right.", "quantities": [{"quantity": "the adsorption energy, in eV", "methods_and_checks": ["Plane-wave PAW DFT on slabs in VASP 6.6.1, with no zero-point terms. A learned potential proposed the structures, r²SCAN+rVV10 converged them, and any other method is a single point on those. Where 17 saddles from the same search were set against experiments, mostly for small molecules on silicon and metals, r²SCAN+rVV10's energy from the gas was off by 0.38 eV on average (70% of their mean size), and too low in 16. Against seven measured activation energies of eliminations from silanes, halodisilanes and germanes in the gas, r²SCAN+rVV10 with zero-point terms was off by 0.18 eV on average (8%), and missed our mark on the changes between like reactions (0.28 eV off, or about 100% of their mean size). On those molecules ωB97M-V (7%) and CCSD(T) (5%) met our marks. The highest step of one atom's removal didn't predict the measured activation energies of eight whole etches of Si and SiO₂, and missed our mark. Three of those, all by halogens or their atoms, had a stage for which no path to a stable product was found, and the other five were off by 0.8 eV on average (about 80%). These checks, and any counts of repeated searches, are from calculations in our DFT code, another code. The quickest 26 of 28 steps that were searched afresh in both codes had the same sort of outcome, though in one a search found only a part of the path. Their r²SCAN+rVV10 barriers and other energies differed by a mean 0.018 eV (under 2%), and by at most 0.05 eV but for two reaction energies (0.13 and 0.28 eV), whose searches probably found different products. The other 2 weren't compared. RPBE has no dispersion term, so can put a state that dispersion binds, as it does a large adsorbed molecule, far too high. The methods' agreement is therefore also counted without it. A value “on a cluster” is a hybrid's on the slab, corrected to the named method on a cluster that is cut from it, and so isn't independent of that hybrid's."], "members": [{"member": "to *Ge (a back bond)", "note": "Its own record lists a doubt.", "r²SCAN+rVV10": -1.1, "HSE06-D3(BJ)": -1.04, "rev-vdW-DF2": -1.04, "RPBE": -0.47, "ωB97M-V on a cluster": -0.98}, {"member": "to *Si (a back bond)", "note": "Its own record lists a doubt. On its path the second molecule reacts by itself, and relays no proton, and the first only takes its place afterwards.", "r²SCAN+rVV10": -1.06, "HSE06-D3(BJ)": -1.0, "rev-vdW-DF2": -1.0, "RPBE": -0.43, "ωB97M-V on a cluster": -0.96}], "agreement": {"margin": 0.03, "all methods but RPBE and ωB97M-V on a cluster": {"on_each_member's_sign": {"agree": 2, "disagree": 0}, "on_each_pair's_order": {"agree": 1, "disagree": 0}}, "all methods": {"on_each_member's_sign": {"agree": 2, "disagree": 0}, "on_each_pair's_order": {"agree": 0, "disagree": 0, "too_close_to_tell": 1}}, "HSE06-D3(BJ) against r²SCAN+rVV10": {"on_each_member's_sign": {"agree": 2, "disagree": 0}, "on_each_pair's_order": {"agree": 1, "disagree": 0}, "mean_difference": 0.06, "mean_absolute_difference_as_percent_of_the_mean_size": 5.6, "mean_absolute_difference_in_changes_between_members_as_percent_of_their_mean_size": 0.0}, "rev-vdW-DF2 against r²SCAN+rVV10": {"on_each_member's_sign": {"agree": 2, "disagree": 0}, "on_each_pair's_order": {"agree": 1, "disagree": 0}, "mean_difference": 0.06, "mean_absolute_difference_as_percent_of_the_mean_size": 5.6, "mean_absolute_difference_in_changes_between_members_as_percent_of_their_mean_size": 0.0}, "RPBE against r²SCAN+rVV10": {"on_each_member's_sign": {"agree": 2, "disagree": 0}, "on_each_pair's_order": {"agree": 1, "disagree": 0}, "mean_difference": 0.63, "mean_absolute_difference_as_percent_of_the_mean_size": 58.3, "mean_absolute_difference_in_changes_between_members_as_percent_of_their_mean_size": 0.0}, "ωB97M-V on a cluster against r²SCAN+rVV10": {"on_each_member's_sign": {"agree": 2, "disagree": 0}, "on_each_pair's_order": {"agree": 0, "disagree": 0, "too_close_to_tell": 1}, "mean_difference": 0.11, "mean_absolute_difference_as_percent_of_the_mean_size": 10.2, "mean_absolute_difference_in_changes_between_members_as_percent_of_their_mean_size": 50.0}}}, {"quantity": "the reaction energy, in eV", "methods_and_checks": ["Plane-wave PAW DFT on slabs in VASP 6.6.1, with no zero-point terms. A learned potential proposed the structures, r²SCAN+rVV10 converged them, and any other method is a single point on those. Where 17 saddles from the same search were set against experiments, mostly for small molecules on silicon and metals, r²SCAN+rVV10's energy from the gas was off by 0.38 eV on average (70% of their mean size), and too low in 16. Against seven measured activation energies of eliminations from silanes, halodisilanes and germanes in the gas, r²SCAN+rVV10 with zero-point terms was off by 0.18 eV on average (8%), and missed our mark on the changes between like reactions (0.28 eV off, or about 100% of their mean size). On those molecules ωB97M-V (7%) and CCSD(T) (5%) met our marks. The highest step of one atom's removal didn't predict the measured activation energies of eight whole etches of Si and SiO₂, and missed our mark. Three of those, all by halogens or their atoms, had a stage for which no path to a stable product was found, and the other five were off by 0.8 eV on average (about 80%). These checks, and any counts of repeated searches, are from calculations in our DFT code, another code. The quickest 26 of 28 steps that were searched afresh in both codes had the same sort of outcome, though in one a search found only a part of the path. Their r²SCAN+rVV10 barriers and other energies differed by a mean 0.018 eV (under 2%), and by at most 0.05 eV but for two reaction energies (0.13 and 0.28 eV), whose searches probably found different products. The other 2 weren't compared. RPBE has no dispersion term, so can put a state that dispersion binds, as it does a large adsorbed molecule, far too high. The methods' agreement is therefore also counted without it. A value “on a cluster” is a hybrid's on the slab, corrected to the named method on a cluster that is cut from it, and so isn't independent of that hybrid's."], "members": [{"member": "to *Ge (a back bond)", "note": "Its own record lists a doubt.", "r²SCAN+rVV10": -0.7, "HSE06-D3(BJ)": -0.53, "rev-vdW-DF2": -0.52, "RPBE": -0.06, "ωB97M-V on a cluster": -0.72}, {"member": "to *Si (a back bond)", "note": "Its own record lists a doubt. On its path the second molecule reacts by itself, and relays no proton, and the first only takes its place afterwards. It's to the lowest product found. The path's own is -0.88 eV in r²SCAN+rVV10.", "r²SCAN+rVV10": -0.96, "HSE06-D3(BJ)": -0.79, "rev-vdW-DF2": -0.82, "RPBE": -0.41}], "agreement": {"margin": 0.03, "all methods but RPBE and ωB97M-V on a cluster": {"on_each_member's_sign": {"agree": 2, "disagree": 0}, "on_each_pair's_order": {"agree": 1, "disagree": 0}}, "all methods": {"on_each_member's_sign": {"agree": 2, "disagree": 0}, "on_each_pair's_order": {"agree": 1, "disagree": 0}}, "HSE06-D3(BJ) against r²SCAN+rVV10": {"on_each_member's_sign": {"agree": 2, "disagree": 0}, "on_each_pair's_order": {"agree": 1, "disagree": 0}, "mean_difference": 0.17, "mean_absolute_difference_as_percent_of_the_mean_size": 20.5, "mean_absolute_difference_in_changes_between_members_as_percent_of_their_mean_size": 0.0}, "rev-vdW-DF2 against r²SCAN+rVV10": {"on_each_member's_sign": {"agree": 2, "disagree": 0}, "on_each_pair's_order": {"agree": 1, "disagree": 0}, "mean_difference": 0.16, "mean_absolute_difference_as_percent_of_the_mean_size": 19.3, "mean_absolute_difference_in_changes_between_members_as_percent_of_their_mean_size": 15.4}, "RPBE against r²SCAN+rVV10": {"on_each_member's_sign": {"agree": 2, "disagree": 0}, "on_each_pair's_order": {"agree": 1, "disagree": 0}, "mean_difference": 0.595, "mean_absolute_difference_as_percent_of_the_mean_size": 71.7, "mean_absolute_difference_in_changes_between_members_as_percent_of_their_mean_size": 34.6}}}]}